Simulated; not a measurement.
{"formula": "La2NiCu3Ga4", "space_group": "P-4m2", "property": "relaxed structure and formation energy", "method": {"name": "r²SCAN", "program": "dft", "known_error": "On alloys and other crystals with few anions or none in our tests, it missed measured formation enthalpies by 0.05 eV per atom and volumes by 1.5% on average. Its competing phases and elements may have used any of our builds. Put on one zero, their energies agreed within 0.13 meV per atom in nine of ten, but about one magnetic run in fifty ended in another state."}, "notes": ["A learned potential took the relaxation's first steps, and DFT finished it. No distortion of lower symmetry was looked for, except any that an order of spins or orbitals brings, so the crystal may be unstable against one.", "The hull is built from a list of measured and predicted phases of these elements, in the same method. Most of those were relaxed by a learned potential and then loosely by DFT, which in a few left the potential's cell as it was.", "In our tests the cohesive energies of 22 transition metals missed by 0.4 eV per atom on average, and a compound carries its elements' errors in proportion.", "The states at the Fermi level are averaged over about 0.1 eV.", "A label such as Cu1 counts that element's sites, in the structure's order.", "The formation energy is relative to double hcp La, ferromagnetic fcc Ni, fcc Cu and α-Ga.", "Our list of phases has no other structure of this formula, so none was compared."], "values": {"formation_energy_eV_per_atom": -0.49, "energy_above_hull_meV_per_atom": 28, "cohesive_energy_eV_per_atom": 4.05, "band_gap_eV": 0.0, "states_at_fermi_level_per_eV_per_atom": 0.72, "unenhanced_sommerfeld_coefficient_mJ_per_K2_per_mol_of_atoms": 1.69, "density_g_per_cm3": 7.39, "volume_Å3_per_atom": 18.1, "magnetic_order": "none", "dimensions_of_bonding": 3, "is_polar": false, "nearest_neighbours_Å": {"Cu–Ga": 2.44, "Ni–Ga": 2.44, "La–Ni": 3.24}, "neighbours": {"La": "2 Ni at 3.24 Å, 6 Cu (2 at 3.24 and 4 at 3.26 Å) and 8 Ga (4 at 3.27 and 4 at 3.31 Å)", "Ni": "4 Ga at 2.44 Å, 4 Cu at 3.02 Å and 4 La at 3.24 Å", "Cu1": "4 Ga at 2.44 Å, 4 Ni at 3.02 Å and 4 La at 3.24 Å", "Cu2": "5 Ga (1 at 2.49 and 4 at 2.50 Å) and 4 La at 3.26 Å", "Ga1 and Ga2": "4 Cu at 2.50 Å, 4 Ga at 3.02 Å and 4 La at 3.31 Å", "Ga3": "2 Ni at 2.44 Å, 3 Cu (2 at 2.44 and 1 at 2.49 Å) and 4 La at 3.27 Å"}, "shortest_distances_of_other_pairs_Å": {"Cu–Cu": 3.99}, "lowest_mixture_of_other_formulas": [{"formula": "LaGa2", "space_group": "P6/mmm", "share_of_atoms": 0.388, "formation_energy_eV_per_atom": -0.819, "structure_is_from": "the Materials Project"}, {"formula": "LaNi2Ga3", "space_group": "Cmcm", "share_of_atoms": 0.282, "formation_energy_eV_per_atom": -0.612, "structure_is_by_analogy": true}, {"formula": "LaCu13", "space_group": "Fm-3c", "share_of_atoms": 0.247, "formation_energy_eV_per_atom": -0.077, "structure_is_from": "the Materials Project"}, {"formula": "LaNiCu12", "space_group": "Fm-3c", "share_of_atoms": 0.082, "formation_energy_eV_per_atom": -0.094, "structure_is_by_analogy": true}], "energy_above_that_mixture_meV_per_atom": 28}, "structure": {"cell": {"a": 4.268, "c": 9.937}, "sites": [["La", "2g", 0, 0.5, 0.2449], ["Ni", "1a", 0, 0, 0], ["Cu", "1b", 0.5, 0.5, 0], ["Cu", "2g", 0, 0.5, 0.6314], ["Ga", "1c", 0.5, 0.5, 0.5], ["Ga", "1d", 0, 0, 0.5], ["Ga", "2g", 0, 0.5, 0.8818]], "relaxed_in": "r²SCAN", "before_relaxation": {"source": "a calculated one from the Alexandria database", "space_group": "P-4m2", "cell": {"a": 4.281, "c": 10.086}, "sites": [["La", "2g", 0, 0.5, 0.2422], ["Ni", "1a", 0, 0, 0], ["Cu", "1b", 0.5, 0.5, 0], ["Cu", "2g", 0, 0.5, 0.6336], ["Ga", "1c", 0.5, 0.5, 0.5], ["Ga", "1d", 0, 0, 0.5], ["Ga", "2g", 0, 0.5, 0.8802]]}}, "notes_on_the_results": {"notes": ["No lower state came from starting with parallel spins. The first, coarse run had moments, which died in the relaxation."]}, "run_times": {"relaxation_and_ground_state": ["The learned potential PET-OMat, first guess at the structure, which DFT may not use (10 atoms): 10 s on 4 vCPUs (AMD EPYC).", "r²SCAN single point, 5 runs (10 atoms): from 14 s (196 k-points, light settings) to 27 s (486 k-points) on 4 vCPUs (AMD EPYC), summing to 1.9 min.", "r²SCAN relaxation, 3 runs (10 atoms): from 19 s (486 k-points, 5 steps) to 22 s (216 k-points, spin-polarised, 6 steps) on 16 vCPUs (AMD EPYC), summing to 62 s.", "r²SCAN single point with band energies (10 atoms, 256 k-points, bands at 126 k-points): 17 s on 16 vCPUs (AMD EPYC).", "Together these used 29 vCPU-minutes."]}}